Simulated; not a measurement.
{"formula": "RbZn2(HPO4)(PO4)", "space_group": "P-1", "property": "point defect", "of": {"defect": "interstitial Rb"}, "method": {"name": "HSE06 supercell at one k-point, with the atoms held where r²SCAN left them after a search in PBEsol, and corrected for its size", "program": "VASP 6.6.1, with our DFT code for the band gap and the permittivities, and pydefect 0.10.1 for the correction"}, "notes": ["Charges from +1 to −1 were calculated, in a supercell of 84 atoms whose images lie 11.4 Å apart. There, at one mean-value k-point, away from Γ, VASP relaxed six defect structures with PBEsol, and then, with r²SCAN, the best at each charge that the defect held. A relaxation stops, often at its first step in the second functional, once it is predicted to gain under 4 meV more in the first or 8 meV in the second, and that gain is counted. One that runs out of steps may have up to 50 meV left. The size correction (after Kumagai and Oba) uses a static permittivity of 5.0 to 5.9 by axis.", "Only its likeliest places were calculated, so a lower one may have been missed. Only the nearest neighbours are listed, so longer bonds may be left out.", "The remaining notes are on the crystal's structure and ground state.", "The gap in r²SCAN is typically 20 to 30% too narrow, by our tests."], "caution": "Some of these results are doubtful; see the notes after them.", "values": {"host_band_gap_eV": 5.96, "stable_charges": [1, 0], "further_charges_may_be_stable": true, "transition_levels": [{"charges": "+1/0", "above_valence_band_eV": null, "below_conduction_band_eV": null}]}, "structure": {"cell": {"a": 5.237, "b": 8.87, "c": 9.76, "alpha": 75.36, "beta": 77.3, "gamma": 73.74}, "sites": [["Rb", "2i", 0.2079, 0.2064, 0.3213], ["Zn", "2i", 0.1144, 0.1166, 0.7734], ["Zn", "2i", 0.3094, 0.3887, 0.8883], ["H", "2i", 0.44, 0.5797, 0.5963], ["P", "2i", 0.17, 0.7443, 0.9506], ["P", "2i", 0.3876, 0.7471, 0.3862], ["O", "2i", 0.0282, 0.2686, 0.9021], ["O", "2i", 0.0706, 0.9046, 0.8528], ["O", "2i", 0.0849, 0.7971, 0.3863], ["O", "2i", 0.1475, 0.6116, 0.8823], ["O", "2i", 0.4285, 0.6951, 0.5493], ["O", "2i", 0.4557, 0.7265, 0.9757], ["O", "2i", 0.4732, 0.3983, 0.6844], ["O", "2i", 0.4834, 0.1119, 0.6801]], "relaxed_in": "r²SCAN", "starting_structure": "a measured one from the Crystallography Open Database"}, "ground_state": {"method": "r²SCAN", "program": "our DFT code", "energy_above_hull_meV_per_atom": 0, "magnetic_order": "none"}, "notes_on_the_results": {"notes": ["VASP then ran HSE06 on two of the defect's structures and on the perfect cell, with the atoms held. Those are the states that were stable in r²SCAN or might become so, and the hybrid hasn't tested any other charge. The valence-band top is the perfect cell's highest level, moved by r²SCAN's step from its k-point to the true top, and the gap of 6.0 eV is HSE06's by our DFT code.", "As the Fermi level rises through the gap, the defect's charge goes from +1 to 0. (+1/0) isn't settled: at a charge of 0, the study in r²SCAN, with self-interaction taken out, traps its electron, and the hybrid binds it less than that study does, and by under 0.6 eV if at all, on a structure from that study. It isn't known whether the defect can turn negative.", "Counting from the valence-band top, the study from r²SCAN's energies, in the same gap, has (+1/0) at 4.85 eV. That study's energy at a charge of 0 isn't plain r²SCAN's, whose self-interaction tends to spread a carrier. The trapped electron's energy is taken from its orbital, as calculated in the same structure without that carrier.", "At a charge of +1, it has 9 O at 2.81 to 3.34 Å, 4 H at 2.88 to 3.07 Å and 2 P at 3.32 Å.", "With self-interaction taken out, the study in r²SCAN traps an electron 1.11 eV from the conduction-band bottom, at a charge of 0. Methods can differ by half an eV or more on such a carrier, even on one structure.", "These further numbers aren't settled. A state at a charge of 0 isn't counted, since a carrier is bound less than in r²SCAN with its self-interaction taken out. If it is counted, then by HSE06's own states, at +1 and 0, (+1/0) lies 0.22 eV below the conduction-band bottom.", "No starting structure put a second electron into the first one's distortion, so a state with two may lie lower than any here, which would deepen its level or add one.", "HSE06 often makes so wide a gap too narrow, by a few tenths of an eV or, in the widest, by over 2 eV, so levels may lie further from one edge or both than is given, and one just inside the true gap may be missed."], "on_the_method": {"known_error": "This sort of defect wasn't checked systematically, but donors' levels deeper than 0.1 eV were 0.3 eV from measured ones on average, and anion vacancies' 0.5 eV."}}, "run_times": {"this_property": ["Our DFT code, r²SCAN single point (28 atoms, 24 k-points): 17 s on 4 vCPUs (AMD EPYC).", "Our DFT code, HSE06 single point with band energies (28 atoms, 18 k-points, bands at 1 k-point): 3.2 min on 16 vCPUs (AMD EPYC).", "Our DFT code, r²SCAN single point with band energies (28 atoms, 56 k-points, bands at 4 k-points): 9 s on 16 vCPUs (AMD EPYC).", "Our DFT code, r²SCAN DFPT Γ-point phonons, permittivity and Born charges with their ground state (28 atoms, 24 k-points, further k-points of its own for the field's response): 86 s on 16 vCPUs (AMD EPYC).", "pydefect, finite-size charge corrections, 15 runs: 2 to 5 s each on 4 vCPUs (AMD EPYC), summing to 47 s.", "Its runs, timed or not, include those on the perfect crystal, and the semilocal search for the defect's structures."]}}